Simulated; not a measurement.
{"formula": "ScTi4S8", "space_group": "R-3m", "property": "electric field gradients and quadrupole couplings", "method": {"name": "r²SCAN", "program": "dft", "known_error": "In our tests on 74 crystals, 83 quadrupole couplings of various elements lay typically 10% from the measured ones, and within 25% four times in five, though small ones can be far off."}, "notes": ["The gradients are for atoms at rest. Vzz is the tensor's principal value of largest size. A coupling is the size of eQVzz/h, for the isotope's tabulated quadrupole moment Q (Stone, IAEA, INDC(NDS)-0833, 2021). A site's number counts its element's sites in the structure's order."], "values": {"sites": {"Sc": {"Vzz_1e21_V_per_m2": 0.28, "asymmetry": 0.0, "Vzz_axis": "along c", "isotope": "45Sc", "quadrupole_coupling_size_MHz": 1.48, "highest_NQR_line_MHz": 0.318}, "Ti1": {"Vzz_1e21_V_per_m2": -2.24, "asymmetry": 0.0, "isotope": "49Ti", "quadrupole_coupling_size_MHz": 13.4, "highest_NQR_line_MHz": 2.86}, "Ti2": {"Vzz_1e21_V_per_m2": -1.91, "asymmetry": 0.15, "isotope": "49Ti", "quadrupole_coupling_size_MHz": 11.4, "highest_NQR_line_MHz": 2.44}, "S1": {"Vzz_1e21_V_per_m2": -1.28, "asymmetry": 0.0, "isotope": "33S", "quadrupole_coupling_size_MHz": 2.15, "highest_NQR_line_MHz": 1.08}, "S2": {"Vzz_1e21_V_per_m2": -0.81, "asymmetry": 0.32, "isotope": "33S", "quadrupole_coupling_size_MHz": 1.36, "highest_NQR_line_MHz": 0.691}}}, "structure": {"cell": {"a": 6.87, "c": 18.087}, "sites": [["Sc", "3a", 0, 0, 0], ["Ti", "3b", 0, 0, 0.5], ["Ti", "9d", 0.5, 0, 0.5], ["S", "6c", 0, 0, 0.2433], ["S", "18h", 0.1647, 0.8353, 0.5802]], "relaxed_in": "r²SCAN", "starting_structure": "a calculated one from the Alexandria database"}, "ground_state": {"method": "r²SCAN", "program": "dft", "energy_above_hull_meV_per_atom": 7, "magnetic_order": "none"}, "notes_on_the_results": {"notes": ["At Ti1, Ti2, S1 and S2, a coarser mesh of k-points may change the gradient by up to a quarter, or by 0.04 × 10²¹ V/m² where it is small."]}, "run_times": {"this_property": ["r²SCAN single point with electric field gradients (13 atoms, 800 k-points): 11 s on 16 vCPUs (Intel Xeon).", "r²SCAN single point with electric field gradients (13 atoms, 7×7×7 k-mesh): 14 s on 4 vCPUs (AMD EPYC).", "Together these used 3.9 vCPU-minutes."]}}